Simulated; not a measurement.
{"formula": "Sc2Te3", "space_group": "R-3c", "property": "effective masses", "method": {"name": "r²SCAN+rVV10 without spin–orbit coupling or phonons, as the bare bands' conductivity masses, averaged over each edge's carriers at 300 K", "program": "The DFT code and BoltzTraP2 26.3.1", "known_error": "In our tests against HSE06 with spin–orbit coupling, r²SCAN's mean masses were 8% off for the electrons of 12 semiconductors and 13% off for the holes of nine, which were mostly too light."}, "notes": ["A carrier's mass is the harmonic mean over directions.", "The distance to the next band is the least at one k-point, among the states within 0.1 eV of the edge.", "Spin–orbit coupling on its heavy atoms can change the masses markedly.", "Coordinates of k are in the reciprocal axes of the conventional cell.", "The remaining notes are on the crystal's structure and ground state.", "Without spin–orbit coupling, a narrow gap in r²SCAN+rVV10 of a compound of Sb, Te, Hg or Tl can be too wide as well as too narrow.", "With spin–orbit coupling a gap in r²SCAN+rVV10 is usually too narrow, so it needn't be nearer the real one than the gap without."], "values": {"electron_mass_mₑ": 0.99, "electron_masses_by_direction_mₑ": {"in the ab plane": 0.78, "along c": 2.1}, "electron_density_of_states_mass_mₑ": 3.2, "effective_density_of_conduction_states_at_300_K_per_cm3": 1.5e+20, "conduction_bottom_at": "zone-boundary point k = (0, 0.5, 1)", "distance_to_the_next_conduction_band_eV": 0.0, "hole_mass_mₑ": 0.21, "hole_masses_by_direction_mₑ": {"in the ab plane": 0.35, "along c": 0.12}, "hole_density_of_states_mass_mₑ": 0.23, "effective_density_of_valence_states_at_300_K_per_cm3": 2.7e+18, "valence_top_at": "Γ", "distance_to_the_next_valence_band_eV": 0.1}, "structure": {"cell": {"a": 7.229, "c": 19.929}, "sites": [["Sc", "12c", 0, 0, 0.1605], ["Te", "18e", 0.3217, 0, 0.25]], "relaxed_in": "r²SCAN+rVV10", "starting_structure": "a calculated one from the Alexandria database"}, "ground_state": {"method": "r²SCAN+rVV10", "program": "dft", "energy_above_hull_meV_per_atom": 37, "magnetic_order": "none"}, "notes_on_the_results": {"notes": ["The remaining notes are on the crystal's structure and ground state.", "The crystal lies 37 meV per atom above another structure of this formula, a measured one (COD 9008008) in space group Fddd."]}, "run_times": {"this_property": ["r²SCAN+rVV10 single point with band energies (10 atoms, 108 k-points, bands at 32 k-points): 16 s on 4 vCPUs (AMD EPYC).", "r²SCAN+rVV10 single point with band energies, 5 runs (10 atoms, 108 k-points): from 13 s (bands at 142 k-points) to 18 s (bands at 320 k-points) on 16 vCPUs (AMD EPYC), summing to 80 s.", "BoltzTraP2, band interpolation and Boltzmann transport (10 atoms, 6 bands, 559 irreducible k-points): 17 s on 4 vCPUs (AMD EPYC).", "Together these used 24 vCPU-minutes."]}}